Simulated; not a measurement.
{"formula": "V5Mn4Ga", "space_group": "P4/mmm", "property": "altermagnetism and spin splitting", "method": {"name": "r²SCAN", "program": "dft", "known_error": "Its classing of a given order agreed with a second analysis for all 137 antiferromagnets in our tests, so it is as sure as the calculated order and structure."}, "notes": ["The remaining notes are on the crystal's structure and ground state.", "r²SCAN can give a metal moments that are too large, or that the real one lacks, and can choose the wrong order.", "r²SCAN's large moments on V made several metals' volumes over 5% too large in our tests."], "caution": "The crystal's structure or ground state is in some doubt; see the notes after the results.", "values": {"is_altermagnet": false, "largest_spin_moment_within_a_sphere_μB": 2.77}, "structure": {"cell": {"a": 3.019, "c": 14.972}, "sites": [["V", "1a", 0, 0, 0], ["V", "2g", 0, 0, 0.1973], ["V", "2g", 0, 0, 0.393], ["Mn", "2h", 0.5, 0.5, 0.0994], ["Mn", "2h", 0.5, 0.5, 0.2989], ["Ga", "1d", 0.5, 0.5, 0.5]], "relaxed_in": "r²SCAN", "starting_structure": "a calculated one from the Alexandria database"}, "ground_state": {"method": "r²SCAN", "program": "dft", "energy_above_hull_meV_per_atom": 48, "magnetic_order": "antiferromagnetic", "kind_of_order_is_decided_in_this_method": false}, "notes_on_the_results": {"notes": ["In the calculated order, spins are opposed in all of the Mn2–V3 pairs at 2.56 Å and in all of the Mn1–V2 pairs at 2.59 Å. An element's sites are numbered as they come in the structure. The real crystal's pattern can be another.", "It isn't an altermagnet, since a translation takes one spin's atoms to the other's, which makes the two spins' bands the same at every k-point. None of the orders that were searched is one.", "The remaining notes are on the crystal's structure and ground state.", "The magnetic order is undecided, since the lowest states are too close to rank with confidence."]}}